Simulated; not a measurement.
{"formula": "RbKNaAs", "space_group": "P-3m1", "property": "Bader charges", "method": {"name": "r²SCAN+rVV10, with Bader's analysis of the density", "program": "our DFT code", "known_error": "In our tests on over 100 crystals, our DFT code's and VASP's mean charges of an element differed by 0.01 e in the median, and by about 0.3 e at most, in perchlorates, where our DFT code's match a calculation with all the electrons."}, "notes": ["A Bader charge is not an oxidation state: in a salt it's usually smaller, and in an alloy it also counts how the atoms share the space.", "Our own script averages the atoms' charges, and gives any maximum of the density on a bond between two like atoms of a non-metal or metalloid to those atoms."], "caution": "The crystal's structure or ground state is in some doubt; see the notes after the results.", "structure": {"cell": {"a": 5.343, "c": 10.786}, "sites": [["Rb", "2d", "1/3", "2/3", 0.0894], ["K", "2d", "1/3", "2/3", 0.4174], ["Na", "2c", 0, 0, 0.2652], ["As", "2d", "1/3", "2/3", 0.7399]], "relaxed_in": "r²SCAN+rVV10", "starting_structure": "a calculated one from the Open Quantum Materials Database"}, "values": {"mean_charges_e": {"Rb": 0.67, "K": 0.7, "Na": 0.75, "As": -2.11}, "mean_basin_volumes_Å3": {"Rb": 32.1, "K": 24.8, "Na": 13.7, "As": 62.8}}, "ground_state": {"method": "r²SCAN+rVV10", "program": "our DFT code", "energy_above_hull_meV_per_atom": 0, "magnetic_order": "none"}, "notes_on_the_results": {"notes": ["The remaining notes are on the crystal's structure and ground state.", "At its size, the gap in r²SCAN+rVV10 is typically 20 to 40% too narrow, by our tests, and can be under half the real one."]}, "run_times": {"this_property": ["Our DFT code, r²SCAN+rVV10 single point with Bader charges (8 atoms, 196 k-points): 23 s on 4 vCPUs (Intel Xeon)."]}}